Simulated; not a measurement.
{"film": "densified amorphous SiO₂", "guest": "Ag", "charge": "0", "method": "Plane-wave PAW DFT in our DFT code, at Γ, in fixed periodic cells with one added atom of the guest. Many starts were proposed by a learned potential, and r²SCAN found every structure here, with a cutoff of 330 eV, coarse grids and a held total spin. Energies are single points at those structures, with a free spin and the program's search for lower electronic states, in r²SCAN, r²SCAN+rVV10 and PBEsol at 570 eV, and in HSE06 and DD-PBE0 at 510 eV. (The cutoffs are smooth, and the program's warnings quote their upper ends, 10% higher.) Another method may prefer another site, spin or path than r²SCAN's. DD-PBE0 is PBE0 with 1/ε∞ of exact exchange, here 0.43. A full shell with a wide gap was tested for a magnetic state only in r²SCAN. There is no spin–orbit coupling, and no thermal or zero-point term. A cell's highest filled and lowest empty Kohn–Sham levels are given where they lie at the guest, shifted for its images, which can put them outside the gap.", "cells": "The film is modelled by 5 periodic cells, with no surface, which were chosen from 12 for a low energy and a wide gap. Each was built from chosen groups, with no dangling bond, by Wooten, Winer and Weaire's bond switching on our own rough springs, at a chosen 2.7 g/cm³, so its chemistry is assumed, and a deposited film has more defects. The learned potential PET-MAD-S 1.6 then relaxed each, with or without a brief anneal, and kept whichever of 40 or more local disturbances lowered it, and r²SCAN+rVV10 relaxed it to zero stress. This record uses 2 of them.", "check_against_measurements": "This film and charge haven't been checked. In the method's main check, which it missed, singly charged ions' barriers in SiO₂ and As₂Se₃ were about a quarter too low. Six looser comparisons were from 56% too low to 31% too high, and four disputed or doubtful measurements were missed by factors of 2 to 9.", "known_errors": "Cells' barriers scatter by a median 21% of their mean. A missed chain leaves a barrier too high, and a missed site too low. Searched twice as hard from another seed, 11 barriers under 2.8 eV moved by a mean of 7% (37% at worst). Higher ones are usually too high: 11 moved by a mean of 12% (39% at worst), mostly downwards. The RPA, at r²SCAN's structures, differed from 113 full shells' barriers by a mean of 4%, and VASP's r²SCAN from 14 barriers by 1%. In cells four times as large, 9 barriers at charge +1 moved by a mean of 1.4%, and 3 other saddles weren't found again. Real films have rarer and deeper traps, and other defects, than a few small cells do.", "film_alone": {"atoms_in_a_cell": {"Si": 40, "O": 80}, "density_g_per_cm3": 2.57, "r²SCAN_permittivity_at_Γ_as_a_median_of_three_cells": {"static": 4.32, "optical": 2.33}, "gap_at_Γ_eV": {"r²SCAN": 6.37, "r²SCAN+rVV10": 6.26, "PBEsol": 5.62, "HSE06": 7.54, "DD-PBE0": 10.23}}, "definitions": "A cell's barrier is the highest top on the lowest chain of hops found that takes the guest from its lowest site to a site at least 10 Å away, and counts from the lowest site. The search, in r²SCAN, pulled the guest from the low sites in many directions, ran elastic bands between some of them, converged the saddles that mattered, and relaxed to both sides of each. The other methods were run only at the first site and r²SCAN's one or two highest tops, so they can miss their own highest. It's that atom's own barrier, with no field and no other defect. The charge is the whole cell's, and the barrier has no correction for its images. The film's strain energy is that of its atoms as they stand, with the guest taken away, over the untouched film. Its lasting change compares the last site with the first, each emptied and relaxed. Two of the film's atoms count as bonded up to 0.33 Å over their covalent radii's sum, unless both are Si, Ge, B or P and they share two or more N, O or C neighbours. A bond is listed as broken or made only if their distance also changes by over 0.5 Å, and a metal's contacts with metals, Si or Ge aren't listed.", "this_charge's_mean_energy_over_the_stablest_at_mid-gap_eV": {"r²SCAN": 1.22, "HSE06": 1.5}, "mean_barrier_eV": {"r²SCAN": 1.42, "r²SCAN+rVV10": 1.4, "PBEsol": 1.07, "HSE06": 1.54, "DD-PBE0": 1.63}, "methods_spread_percent_of_r²SCAN's": 39, "methods_agree_on_the_cells'_order": true, "rates": {"about": "log₁₀ of the rate a second of such a move, from each method's mean barrier, with an assumed prefactor of 10¹³ a second, no field, and the film and the charge unchanged. An error of 0.2 eV is 1.5 powers of ten at 400 °C.", "100 °C": {"r²SCAN": -6.2, "r²SCAN+rVV10": -5.9, "PBEsol": -1.5, "HSE06": -7.8, "DD-PBE0": -9.0, "r²SCAN's_slowest_and_fastest_cells": [-10.5, -1.8]}, "400 °C": {"r²SCAN": 2.4, "r²SCAN+rVV10": 2.5, "PBEsol": 5.0, "HSE06": 1.5, "DD-PBE0": 0.8, "r²SCAN's_slowest_and_fastest_cells": [0.0, 4.8]}}, "by_cell": {"cell 1": {"search": "189 pulls and 10 bands met 30 sites and 11 converged saddles, in 4,437 force calls, of which the last 3,685 gained little or nothing.", "barrier_eV": {"r²SCAN": 1.74, "r²SCAN+rVV10": 1.73, "PBEsol": 1.36, "HSE06": 1.83, "DD-PBE0": 1.93}, "r²SCAN": {"lowest_site": {"film's_bonds_changed": "none", "neighbours_Å": "O 2.66", "guest's_Bader_charge_e": 0.16, "cell's_moment_μB": 1.0, "guest's_Hirshfeld_moment_μB": 0.54, "highest_filled_level": {"over_the_film's_valence_edge_eV": 4.73, "share_on_the_guest": 0.54}, "film's_strain_energy_eV": 0.1, "atoms_within_3.6_Å_of_the_guest_xyz": "O -2.44 -0.79 0.72; O 0.78 -1.88 1.94; O 1.83 1.34 -1.67; O 2.28 -1.67 -0.17; O 1.48 2.48 0.65; O -1.78 -1.94 -1.69; Si -2.91 -1.28 -0.77; O -1.94 1.21 2.35; Si 2.60 2.06 -0.43; Si 0.67 2.21 -2.43; Si 1.95 -2.62 1.09; O -0.60 1.45 -3.08; O 0.03 3.23 -1.34; Si -3.11 0.35 1.68; Si 0.36 3.56 0.22"}, "highest_top": {"distance_from_the_lowest_site_Å": 9.2, "film's_bonds_changed_since_then": "none", "neighbours_Å": "O 2.32, O 2.39, O 2.55, O 2.67", "guest's_Bader_charge_e": 0.22, "cell's_moment_μB": 1.0, "guest's_Hirshfeld_moment_μB": 0.36, "highest_filled_level": {"over_the_film's_valence_edge_eV": 4.91, "share_on_the_guest": 0.38}, "lowest_empty_level": {"over_the_film's_valence_edge_eV": 5.6, "share_on_the_guest": 0.31}, "film's_strain_energy_eV": 1.12, "atoms_within_3.6_Å_of_the_guest_xyz": "O -1.77 -0.71 -1.32; O 0.38 1.39 1.91; O 1.93 0.08 -1.66; O -1.65 -0.41 2.06; O 0.47 -2.09 -1.81; Si 1.66 0.41 2.24; Si 1.95 -1.52 -1.41; Si -1.17 1.14 2.35; Si 1.79 1.69 -1.77; Si -0.95 -1.59 -2.43; O 1.03 -1.03 2.77; O 1.91 2.49 -0.35; O 2.49 -1.98 0.06; O -2.04 2.10 1.40; O 3.01 0.29 1.31; O -1.30 -2.97 0.89; O 0.49 2.20 -2.62; Si -1.92 -2.02 2.09; Si -3.37 -0.43 -1.19"}, "hops": [{"top_eV": 0.79, "neighbours_at_the_top_Å": "O 2.55, O 2.55, O 2.63, O 2.69, Si 2.87", "next_site_eV": 0.06, "neighbours_there_Å": "O 2.44, Si 2.60, O 2.64, O 2.68", "guest_moves_Å": 6.5, "film's_largest_move_Å": 0.5, "lesser_sites_passed": 1}, {"top_eV": 1.74, "neighbours_at_the_top_Å": "O 2.32, O 2.39, O 2.55, O 2.67", "next_site_eV": 1.53, "neighbours_there_Å": "O 2.47, O 2.47, Si 2.51, O 2.54, O 2.60, O 2.66, O 2.67, O 2.70", "guest_moves_Å": 5.1, "film's_largest_move_Å": 0.6, "lesser_sites_passed": 1}], "film's_bonds_changed_at_the_end": "none", "lasting_change_in_the_film_eV": 0.0}}, "cell 2": {"search": "93 pulls and 3 bands met 20 sites and 5 converged saddles, in 2,048 force calls, until nothing was left to try.", "barrier_eV": {"r²SCAN": 1.09, "r²SCAN+rVV10": 1.08, "PBEsol": 0.79, "HSE06": 1.25, "DD-PBE0": 1.33}, "r²SCAN": {"lowest_site": {"film's_bonds_changed": "none", "neighbours_Å": "none (the nearest is O at 3.06)", "guest's_Bader_charge_e": 0.13, "cell's_moment_μB": 1.0, "guest's_Hirshfeld_moment_μB": 0.64, "highest_filled_level": {"over_the_film's_valence_edge_eV": 4.21, "share_on_the_guest": 0.64}, "lowest_empty_level": {"over_the_film's_valence_edge_eV": 5.13, "share_on_the_guest": 0.56}, "film's_strain_energy_eV": 0.01, "atoms_within_3.6_Å_of_the_guest_xyz": "O -1.36 2.22 1.61; O -0.06 -2.68 -1.49; O 0.57 -0.79 2.96; O -3.15 -0.28 -0.10; O 0.65 3.13 0.04; O 2.66 0.67 1.91; O -0.30 -0.70 -3.39; Si 2.19 -0.62 2.77"}, "highest_top": {"distance_from_the_lowest_site_Å": 7.3, "film's_bonds_changed_since_then": "none", "neighbours_Å": "O 2.31, O 2.48, Si 2.56", "guest's_Bader_charge_e": 0.2, "cell's_moment_μB": 1.0, "guest's_Hirshfeld_moment_μB": 0.42, "highest_filled_level": {"over_the_film's_valence_edge_eV": 4.02, "share_on_the_guest": 0.43}, "lowest_empty_level": {"over_the_film's_valence_edge_eV": 4.96, "share_on_the_guest": 0.41}, "film's_strain_energy_eV": 0.97, "atoms_within_3.6_Å_of_the_guest_xyz": "O -0.44 -1.91 -1.21; O -0.78 2.35 0.15; Si -0.09 1.96 1.64; Si 0.74 -2.68 -0.36; O 1.22 1.22 2.34; O 2.18 -1.91 -0.42; O -0.26 1.98 -2.33; Si -1.47 2.35 -1.31; O 0.18 -2.90 1.13; O -1.41 1.44 2.44; O 3.16 0.19 0.85; O -2.67 1.24 -1.50; Si -1.88 -2.33 -1.89; Si 2.64 0.49 2.37"}, "hops": [{"top_eV": 0.87, "neighbours_at_the_top_Å": "O 2.36, Si 2.60, O 2.61, O 2.69", "next_site_eV": 0.68, "neighbours_there_Å": "O 2.42, O 2.47, Si 2.54", "guest_moves_Å": 3.6, "film's_largest_move_Å": 0.5}, {"top_eV": 1.08, "neighbours_at_the_top_Å": "O 2.27, O 2.58, Si 2.74", "next_site_eV": 0.32, "neighbours_there_Å": "O 2.58", "guest_moves_Å": 3.2, "film's_largest_move_Å": 0.4}, {"top_eV": 1.09, "neighbours_at_the_top_Å": "O 2.31, O 2.48, Si 2.56", "next_site_eV": 0.33, "neighbours_there_Å": "none (the nearest is O at 2.78)", "guest_moves_Å": 5.0, "film's_largest_move_Å": 0.3}, {"top_eV": 0.78, "neighbours_at_the_top_Å": "O 2.31, O 2.59", "next_site_eV": 0.62, "neighbours_there_Å": "O 2.56, O 2.63", "guest_moves_Å": 3.2, "film's_largest_move_Å": 0.3}], "film's_bonds_changed_at_the_end": "none", "lasting_change_in_the_film_eV": 0.0}}}, "run_times": ["further relaxations at one charge, in r²SCAN at the searches' cutoff, in our DFT code, 2 runs (121 atoms): 63 to 67 s each on one H100.", "a stretch of the search for hops, in r²SCAN at the searches' cutoff, in our DFT code, 2 runs (121 atoms): 378 to 818 s each on one H100.", "bands that could complete a lower chain, in r²SCAN at the searches' cutoff, in our DFT code (121 atoms): 34 s on one H100.", "single points in r²SCAN, with the search for lower states, in our DFT code, 5 runs (120 to 121 atoms): 134 to 465 s each on 8 vCPUs (AMD EPYC 9755).", "single points in r²SCAN, then r²SCAN+rVV10, then PBEsol, with the search for lower states, in our DFT code, 5 runs (121 atoms): 222 to 367 s each on 8 vCPUs (AMD EPYC 9755).", "single points in HSE06, then DD-PBE0, with the search for lower states, in our DFT code, 5 runs (121 atoms): 24 to 37 s each on one H100.", "relaxations of the film with the guest taken out, in r²SCAN at the searches' cutoff, in our DFT code, 2 runs (120 atoms): 141 to 146 s each on 4 vCPUs (AMD EPYC 9755)."]}